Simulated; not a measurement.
{"formula": "Ag2MnBr6", "space_group": "Pnnm", "property": "band gap", "method": {"name": "HSE06, without phonons or spin–orbit coupling", "program": "dft", "known_error": "In our tests HSE06 and r²SCAN disagreed on which magnets are half-metals, as on Co₂MnSi and Co₂FeSi, and we have no test of one spin's gap against measurement."}, "notes": ["HSE06 exaggerates a metal's splitting of the spins, and can make a half-metal of one that really has no such gap, or no moments.", "The calculation keeps the crystal's symmetry, so it could miss a gap that needs orbitals or charges to order, or atoms to pair.", "The remaining notes are on the crystal's structure and ground state.", "r²SCAN+U+rVV10 can choose the wrong magnetic order, or give one to a crystal that really has none."], "caution": "The crystal's structure or ground state is in some doubt; see the notes after the results.", "structure": {"cell": {"a": 6.141, "b": 6.751, "c": 11.526}, "sites": [["Ag", "4e", 0, 0, 0.1715], ["Mn", "2c", 0, 0.5, 0], ["Br", "4g", 0.2441, 0.1781, 0], ["Br", "8h", 0.2453, 0.6674, 0.1608]], "relaxed_in": "r²SCAN+U+rVV10 (U = 1.7 eV on Mn)", "starting_structure": "a calculated one from the Alexandria database"}, "values": {"band_gap_eV": 0.0, "gap_of_one_spin_eV": 4.29, "sizes_of_the_largest_moments_within_atomic_spheres_μB": {"Mn": 4.43, "Ag": 0.25, "Br": 0.18}}, "ground_state": {"method": "r²SCAN+U+rVV10", "program": "dft", "energy_above_hull_meV_per_atom": 38, "band_gap_eV": 0.0, "magnetic_order": "ferrimagnetic"}, "notes_on_the_results": {"notes": ["It is a half-metal in HSE06: the minority spin has a gap of 4.29 eV, with the Fermi level about 0.3 eV above the gap's lower edge.", "In r²SCAN+U+rVV10 it isn't a half-metal.", "The remaining notes are on the crystal's structure and ground state.", "The crystal comes out as a metal with its U, which suits insulators: a U favours moments, and an order of charges or orbitals that would open a gap can be missed."]}, "run_times": {"this_property": ["HSE06 single point with band energies, 2 runs (18 atoms, 32 k-points, bands at 7 k-points, spin-polarised): 84 to 95 s each on 32 vCPUs (Intel Xeon).", "PBEsol+U single point, 2 runs (18 atoms, 8 k-points, spin-polarised): 13 to 16 s each on 4 vCPUs (Intel Xeon).", "PBEsol+U search for the lowest filling of the orbitals (18 atoms, 8 k-points, spin-polarised, light settings): 27 s on 4 vCPUs (Intel Xeon).", "Together these used 99 vCPU-minutes."]}}